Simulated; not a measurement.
{"subject": "Diffusion of one Co adatom on Cu(100) with Al in a quarter of its top layer", "series": ["Adatoms on Cu(100) with Al in a quarter of its top layer, in which the adatom changes", "Co adatoms on Cu(100), with a solute in a quarter of its top layer, in which the solute changes"], "substrate": "The cell has Al₄Cu₇₆ and one adatom, in 10.07 × 10.07 Å at 90°, and is 22.6 Å high. It was cut from the fcc crystal (a = 3.561 Å in r²SCAN+rVV10), with close-packed rows along x, and its lowest 32 atoms are held. The added element's arrangement is a chosen model, p(2×2), and wasn't compared with others, such as mixed, clustered or misfitted ones. The clean slab was relaxed in each semilocal method, also from one random shake, which found nothing lower by over 0.02 eV. No other reconstruction was tried, whatever the real face does.", "method": {"r²SCAN+rVV10": "Plane-wave PAW in the DFT code, with a cutoff of 510 eV (the middle of a smooth one), 3 × 3 k-points centred on Γ, Gaussian smearing of 0.15 eV extrapolated to zero, and a dipole correction. Spin is collinear, with a free moment. Each site and saddle is converged to 0.03 eV/Å on DFT's own forces, and each saddle's DFT curvature along its path is negative or nearly zero, unless a doubt says otherwise. Forces had an SCF tolerance of 1e-6 eV an atom, which is looser than the default. Each energy had the default, and the program's search for lower electronic states.", "PBEsol": "Converged in the same way at its own lattice constant (+0.1%), with a cutoff of 420 eV. Its points began at r²SCAN+rVV10's, and it had no search of its own for other sites or paths.", "RPBE": "Converged in the same way at its own lattice constant (+3.2%), with a cutoff of 420 eV. r²SCAN+rVV10's points didn't give its barriers, so it had a search of its own, from those paths.", "search": "The learned potential PET-OMat-S v1.0.0, corrected to this case's 24 r²SCAN+rVV10 points, proposed the structures. From 9 unlike places it found 1 site and traced 2 paths between sites, and 4 exchanges with one surface atom, of which DFT followed the lowest if it came within about 0.6 eV of the hops. Every energy here is DFT's, but which sites a saddle joins, and the stability of each point in other directions, rest on that corrected potential.", "left_out": "The energies have no zero-point or thermal part, and no spin–orbit coupling. The cell is neutral, and the surface has no defects but those named."}, "known_errors": ["No measurement on a strained, capped, alloyed or partly covered metal was compared. Against 87 measured barriers on flat faces, mostly of metals, r²SCAN+rVV10's median error is 26% (0.08 eV), more often too high than too low, which misses our mark of 20%. Between cases that share an adatom or a substrate and differ by over 0.1 eV, it has the right order in 169 of 186 pairs, with a mean error of 47% of the mean difference. The measurements have errors too, and those of different laboratories sometimes differ severalfold. On the 67 that all three have, the median errors are 25% in r²SCAN+rVV10, 26% in PBEsol and 19% in RPBE.", "Against 26 measured adsorption energies of metal atoms, nearly all on metals, r²SCAN+rVV10's median error is 26% (0.53 eV; always guessing the measured median gives 15%), and it binds too strongly in 21. That misses our mark of 10%.", "A harder search from other starts, begun on another potential, was made for 24 random cases of this sort. It changed none of 31 barriers by over 0.03 eV, and 2 more had a value in only one of the searches. Rearranged structures are only met by chance, and it met one over 0.1 eV below the usual search's lowest in 1 of those cases. In one its lowest site was 1.6 eV (20%) higher.", "In 15 random cases on flat metals, two more layers with a finer k-mesh and more vacuum changed barriers by a mean of 0.01 eV (2% of their mean size) and at most 0.03 eV, and adsorption energies by a mean of 0.04 eV (1% or less of their mean size) and at most 0.14 eV. In 1 case the larger cell gave no barrier. In one more the two cells' lowest sites were unlike structures, 2.8 eV apart.", "In 11 random cases on flat metals, a wider cell changed barriers by a mean of 0.01 eV (3% of their mean size) and at most 0.07 eV, and adsorption energies by a mean of 0.04 eV (1% of their mean size) and at most 0.11 eV. In one more the two cells' lowest sites were unlike structures, 1.1 eV apart."], "meanings": "An adsorption energy is from the clean slab and the free atom, and is negative where the atom binds. A barrier for hopping is the highest saddle on the lowest route that was found from the adatom's lowest site to a copy of it, less that site's energy. A structure counts as rearranged, and not as a site, if an atom of the slab has left its place, or if the adatom lies over 2 Å below where it would touch the slab from above (by covalent radii). In an exchange the adatom takes a surface atom's place, and that atom becomes the adatom. Its barrier also counts from the lowest site.", "doubts": ["Some of these results are doubtful; see the notes after them."], "energies_eV": {"barrier for hopping, in the easiest direction": {"r²SCAN+rVV10": 0.664, "PBEsol": 0.79, "RPBE": 0.654}, "barrier for exchange with a surface atom": {"r²SCAN+rVV10": 0.961, "PBEsol": 0.793, "RPBE": 0.765}, "adsorption energy": {"r²SCAN+rVV10": -3.492, "PBEsol": -3.874, "RPBE": -2.829}}, "agreement_between_methods": ["The barrier for hopping spans 0.136 eV among these 3 methods, or 19% of their mean size.", "The adsorption energy spans 1.045 eV among these 3 methods, or 31% of their mean size.", "Of the easiest hop and exchange, the easiest hop is lower in r²SCAN+rVV10 and RPBE, while the two lie within 0.02 eV in PBEsol.", "They agree on the sign of each energy that more than one of them gives."], "rates_per_second": {"about": "At 25, 100, 250 and 400 °C, for crossing one copy of that saddle from the site that its barrier counts from, by transition-state theory with no tunnelling or recrossing. Every method takes r²SCAN+rVV10's prefactors, which treat the adatom alone, on a held slab, as a quantum harmonic oscillator. The prefactors haven't been checked against measurements, and an error of 0.1 eV in a barrier changes a rate 49-fold at 25 °C and 5.6-fold at 400 °C.", "hopping, in the easiest direction": {"prefactor": "4.1e12, 4.0e12, 4.0e12, 4.0e12 (from vibrations of 3.9, 4.1 and 5.3 THz at the site, and 3.7 and 5.8 THz across the saddle)", "r²SCAN+rVV10": "2.4e1, 4.3e3, 1.6e6, 4.3e7", "PBEsol": "1.8e-1, 8.6e1, 9.9e4, 4.9e6", "RPBE": "3.6e1, 5.9e3, 2.0e6, 5.1e7", "fastest_over_slowest": "2.0e2, 69, 20, 10"}, "exchange with a surface atom": {"prefactor": "4.1e12, 4.0e12, 4.0e12, 4.0e12 (assumed to be that for hopping in the easiest direction, so these rates may be tenfold off or more)", "r²SCAN+rVV10": "2.3e-4, 4.2e-1, 2.2e3, 2.6e5", "PBEsol": "1.6e-1, 7.9e1, 9.2e4, 4.6e6", "RPBE": "4.8e-1, 1.9e2, 1.7e5, 7.5e6", "fastest_over_slowest": "2.1e3, 4.4e2, 77, 29"}}, "routes_in_r²SCAN+rVV10": {"barrier for hopping, in the easiest direction": "Routes of this height span the whole plane. On the corrected potential one of them has 2 moves, of 2.4 and 2.6 Å, and advances by (0.0, -5.0) Å.", "barrier for exchange with a surface atom": "On the corrected potential the Cu atom that is pushed out ends 3.5 Å from where the adatom was."}, "sites_and_saddles_in_r²SCAN+rVV10": {"lowest site": {"place": "a fourfold hollow", "nearest_neighbours_A": "2 Cu at 2.40, 1 Cu at 2.41, 1 Al at 2.44", "height_over_the_clean_slab's_outermost_atom_A": 1.54, "most_displaced_atom_of_the_slab": "Al, by 0.07 Å", "adatom's_Bader_charge_e": -0.2, "adatom's_Hirshfeld_moment_muB": 2.07, "cell's_moment_muB": 2.12, "change_in_the_work_function_eV": -0.3, "atoms_around_the_adatom_A": "Co 0.00 0.00 0.00; Cu 1.22 -1.31 -1.60; Cu -1.31 1.22 -1.60; Cu 1.25 1.25 -1.63; Al -1.36 -1.36 -1.51; Cu -0.05 -0.05 -3.41; Cu 2.46 -0.05 -3.41; Cu -0.05 2.46 -3.41"}, "saddle of the hop": {"energy_over_the_lowest_site_eV": 0.664, "place": "a bridge", "nearest_neighbours_A": "1 Cu at 2.29, 1 Al at 2.38", "height_over_the_clean_slab's_outermost_atom_A": 1.81, "most_displaced_atom_of_the_slab": "Cu, by 0.09 Å", "adatom's_Hirshfeld_moment_muB": 2.11, "cell's_moment_muB": 2.09, "change_in_the_work_function_eV": -0.45, "adatom's_rough_share_of_the_motion_along_the_path": 0.93, "atoms_around_the_adatom_A": "Co 0.00 0.00 0.00; Cu 1.14 0.00 -1.99; Al -1.49 0.00 -1.86; Cu 1.10 -2.48 -1.86; Cu 1.10 2.48 -1.86; Cu -1.40 2.51 -1.87; Cu -1.40 -2.51 -1.87; Cu -0.17 -1.26 -3.69; Cu -0.17 1.27 -3.69; Al 3.59 0.00 -1.82"}, "saddle of the exchange": {"energy_over_the_lowest_site_eV": 0.961, "nearest_neighbours_A": "2 Cu at 2.31, 1 Cu at 2.33, 1 Al at 2.58", "height_over_the_clean_slab's_outermost_atom_A": 0.96, "most_displaced_atom_of_the_slab": "Cu, by 1.58 Å, with its neighbours 2 Cu at 2.28, 1 Co at 2.33, 1 Al at 2.49 Å", "adatom's_Bader_charge_e": -0.03, "adatom's_Hirshfeld_moment_muB": 2.03, "cell's_moment_muB": 2.02, "change_in_the_work_function_eV": -0.03, "adatom's_rough_share_of_the_motion_along_the_path": 0.38, "atoms_around_the_adatom_A": "Co 0.00 0.00 0.00; Cu -0.87 1.85 -1.09; Cu 1.85 -0.87 -1.09; Cu -1.65 -1.65 -0.04; Al 1.71 1.71 -0.91; Cu 0.43 0.43 -2.75; Cu -2.06 0.48 -2.79; Cu 0.48 -2.06 -2.79; Cu -0.68 -3.45 -1.06; Cu -3.45 -0.68 -1.06; Al -3.33 1.77 -0.95; Al 1.77 -3.33 -0.95; Cu -2.01 -2.01 -2.74; Cu 0.47 2.97 -2.83; Cu 2.97 0.47 -2.83"}, "end of the exchange": {"nearest_neighbours_A": "1 Cu at 2.43, 2 Cu at 2.49, 1 Cu at 2.51, 2 Cu at 2.54, 2 Cu at 2.57, 1 Cu at 2.61", "height_over_the_clean_slab's_outermost_atom_A": -0.03, "most_displaced_atom_of_the_slab": "Cu, by 2.41 Å, with its neighbours 2 Cu at 2.39, 1 Al at 2.40, 1 Co at 2.43 Å", "place": "in the place of the atom that it pushed out", "adatom's_Bader_charge_e": 0.2, "adatom's_Hirshfeld_moment_muB": 1.95, "cell's_moment_muB": 1.93, "change_in_the_work_function_eV": -0.23, "atoms_around_the_adatom_A": "Co 0.00 0.00 0.00; Cu -1.31 -1.31 1.57; Cu -0.05 2.49 -0.06; Cu 2.49 -0.05 -0.06; Cu 1.21 1.21 -1.84; Cu 1.19 -1.30 -1.82; Cu -1.30 1.19 -1.82; Cu -2.57 -0.05 -0.02; Cu -0.05 -2.57 -0.02; Cu -1.32 -1.31 -1.84; Al 2.45 2.45 0.02; Al 2.44 -2.56 0.03; Al -2.56 2.44 0.03; Cu -0.06 -0.06 -3.62; Al -2.63 -2.62 0.05"}}, "in_the_other_searches": {"RPBE": {"lowest site": {"place": "a fourfold hollow", "nearest_neighbours_A": "1 Al at 2.43, 2 Cu at 2.44, 1 Cu at 2.47", "size_of_the_adatom's_moment_muB": 1.94}, "saddle of the easiest hop": {"place": "a bridge", "nearest_neighbours_A": "1 Cu at 2.34, 1 Cu at 2.38", "size_of_the_adatom's_moment_muB": 2.14}}}, "clean_surface": {"work_function_eV": {"r²SCAN+rVV10": 4.65, "PBEsol": 4.62, "RPBE": 4.35}, "top_layer's_d_band_centre_from_the_Fermi_level_eV": {"r²SCAN+rVV10": {"Cu": -2.74}}}, "free_atom": {"moment_muB": {"r²SCAN+rVV10": 3.0, "PBEsol": 3.0, "RPBE": 3.0}}, "notes_on_the_results": {"doubts": ["The separate search in RPBE gave a lower barrier for exchange with a surface atom. Its saddle isn't quite r²SCAN+rVV10's, so the difference may be a missed path's, and not the functional's."]}, "run_times": ["r²SCAN+rVV10 relaxation of a bulk metal in the DFT code (1 atoms): 8 s on 8 vCPUs (AMD EPYC).", "r²SCAN+rVV10 relaxation of a clean slab (80 atoms): 361 s on 16 vCPUs (AMD EPYC).", "search for sites and paths on the learned potential PET-OMat-S v1.0.0 (81 atoms): 157 s on 8 vCPUs (AMD EPYC).", "r²SCAN+rVV10 single points that steer the search in the DFT code, 6 runs (81 atoms): 281 to 1,930 s each on 16 vCPUs (AMD EPYC, Intel Xeon, Intel Xeon Platinum 8488C).", "search for sites and paths on the learned potential PET-OMat-S v1.0.0, corrected to the DFT points so far, 6 runs (81 atoms): 109 to 220 s each on 8 vCPUs (AMD EPYC, Intel Xeon).", "r²SCAN+rVV10 points that settle a minimum, and its search for lower states, in the DFT code, 2 runs (81 atoms): 1,087 to 1,731 s each on 16 vCPUs (Intel Xeon, Intel Xeon 6975P-C).", "r²SCAN+rVV10 points that settle a saddle, and its search for lower states, in the DFT code, 3 runs (81 atoms): 936 to 1,377 s each on 16 vCPUs (AMD EPYC, Intel Xeon 6975P-C).", "r²SCAN+rVV10 single point of a clean slab, with the search for lower states, in the DFT code (80 atoms): 1,065 s on 16 vCPUs (Intel Xeon).", "r²SCAN+rVV10 states of a free atom in the DFT code (1 atoms): 152 s on 8 vCPUs (AMD EPYC).", "r²SCAN+rVV10 single points for the adatom's vibrations in the DFT code, 2 runs (81 atoms): 1,619 to 1,839 s each on 16 vCPUs (Intel Xeon).", "PBEsol relaxation of a bulk metal in the DFT code (1 atoms): 7 s on 8 vCPUs (AMD EPYC).", "PBEsol relaxation of a clean slab, 2 runs (80 atoms): 18 to 229 s each on 16 vCPUs (AMD EPYC).", "PBEsol single point of a clean slab, with the search for lower states, in the DFT code (80 atoms): 223 s on 16 vCPUs (AMD EPYC).", "PBEsol states of a free atom in the DFT code (1 atoms): 26 s on 8 vCPUs (AMD EPYC).", "PBEsol points that settle a minimum, and its search for lower states, in the DFT code (81 atoms): 342 s on 16 vCPUs (AMD EPYC).", "PBEsol points that settle a saddle, and its search for lower states, in the DFT code, 3 runs (81 atoms): 464 to 2,099 s each on 16 vCPUs (AMD EPYC, AMD EPYC 9755, Intel Xeon).", "RPBE relaxation of a bulk metal in the DFT code (1 atoms): 6 s on 8 vCPUs (AMD EPYC).", "RPBE relaxation of a clean slab, 2 runs (80 atoms): 19 to 221 s each on 16 vCPUs (AMD EPYC).", "RPBE single point of a clean slab, with the search for lower states, in the DFT code (80 atoms): 242 s on 16 vCPUs (AMD EPYC).", "RPBE states of a free atom in the DFT code (1 atoms): 30 s on 8 vCPUs (AMD EPYC).", "RPBE points that settle a minimum, and its search for lower states, in the DFT code, 2 runs (81 atoms): 485 to 658 s each on 16 vCPUs (Intel Xeon, Intel Xeon 6975P-C).", "RPBE points that settle a saddle, and its search for lower states, in the DFT code, 4 runs (81 atoms): 588 to 1,762 s each on 16 vCPUs (AMD EPYC, Intel Xeon).", "RPBE single points that steer the search in the DFT code, 5 runs (81 atoms): 157 to 337 s each on 16 vCPUs (AMD EPYC, Intel Xeon)."]}